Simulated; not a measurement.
{"property": "binding of a point defect to a dislocation", "host": "SiC", "host_structure": "zinc-blende", "dislocation": "perfect screw dislocation", "burgers_vector": "1/2⟨110⟩, 3.08 Å long", "line": "⟨110⟩", "form": "glide set, reconstructed with a double period, which in r²SCAN lies 0.05 eV/Å above the lowest form found", "defect": "interstitial He", "series": ["Interstitials at the perfect screw dislocation (glide set) in 3C-SiC, by defect", "Interstitial He at the dislocations of 3C-SiC, by dislocation"], "definition": "The defect's energy in the perfect crystal less that at its best place found at the core, each over the same cell without it, so that a positive value means attraction. The defect is defined by the atoms added and removed, and may take any shape. The main value has the Fermi level at the middle of each method's own gap, and on each side the charge that HSE06 makes stable there, among those found. The cores' own bands keep their filling.", "cell": "A periodic cell of 576 atoms, 12.3 Å long along the line, has two straight dislocations of opposite sign. Each lies 15 Å from the nearest other, and the cell was strained to cancel its mean stress, except along the line. They were begun undissociated, and the cell is too small for widely split partials. One dislocation takes the defect.", "method": "Plane-wave PAW DFT in our DFT code, at 0 K, with no vibrations or spin–orbit coupling. Every run has a cutoff of 330 eV (the middle of its fade, and below the program's default for many elements) and Gaussian smearing of 0.01 eV. r²SCAN relaxed the structures, at its own lattice. The values in HSE06 and a dielectric-dependent r²SCAN hybrid (15.3% exact exchange, which is 1/ε∞ in r²SCAN) are single points on those. Each supercell's energy follows our DFT code's search for lower electronic states, magnetic ones included. The reference is a perfect supercell of 576 atoms with the same length along the line. Forces are under 0.02 eV/Å, at the k-point (¼, ¼, ¼). Charged cells have Kumagai and Oba's correction, with r²SCAN's static permittivity (a mean of 9.8), and the two cells are aligned by the potential at the atoms farthest from the cores. A charge counts only where our own test finds its carriers bound to the defect, and not spread through the cell or along a core. A carrier that only a hybrid's own relaxation would trap is missed.", "search": "At the core the learned potential PET-MAD made 96 relaxations, from unlike hollows and other places and from random leaps. At each charge of the main search another learned potential relaxed 76 starts. DFT relaxed 13 structures: the lowest of those, and at other charges its own lowest and some with a bond opened. The perfect crystal was searched likewise, with 4 in DFT.", "known_errors": "This kind of calculation missed its small check against measurements. In Si, r²SCAN binds neutral O 44% and neutral B 90% more strongly than measured, and neutral Au 53% more weakly, though measurements average over sites. A weaker check of sites, mostly against images of nitride alloys, passed with 9 of 10: in eight cases in GaN, AlN and diamond (four from one experiment) r²SCAN puts the solute on the observed side of the core, as its size alone would, and in GaN it picks the dislocation that gathers more Al, but not the one that gathers more Mg. Binding energies in other hosts, and the charge levels, are unchecked. In 15 repeats, a cell with 1.8 times the atoms changed r²SCAN's binding by 0.025 eV (3%) on average, and by up to 0.08 eV (20%) for a charged dopant in GaAs. In 5, a longer line changed it by 0.016 eV (1%) on average. In 29 random cases, two searches from different seeds, one twice as wide and neither with exchanges of atoms, gave main values within 0.05 eV in 25. For a vacancy and an interstitial in SiC they differed by 0.6 and 0.7 eV (19 and 66%). In 6 cases the energy at some charge differed by over 0.1 eV, so the other charges and the levels are less sure. On 67 bindings in 14 semiconductors, r²SCAN in VASP differed by 0.024 eV (2%) on average, and at most by 0.18 eV (43%), for Cu in InP. That leaves out five in which VASP ended in another spin state, and those in which it gave no value. In 58 tests of r²SCAN, PBEsol and RPBE on small cells, these settings gave forces within 0.5% of those at 600 eV with the default cores.", "charge": {"at_the_core": 0, "in_the_perfect_crystal": 0}, "binding_energy_eV": {"r²SCAN": 1.06, "HSE06": 1.03, "dielectric-dependent r²SCAN hybrid": 1.06}, "agreement": "All find attraction. They span 0.03 eV, or 3% of their mean size.", "by_charge": {"+2": {"r²SCAN at the core": "6 Si + 4 C at 2.27–2.83 Å, 0.0 μB", "r²SCAN in the perfect crystal": "leaves holes in a band"}, "+1": {"r²SCAN at the core": "6 Si + 4 C at 2.21–2.60 Å, 1.0 μB", "r²SCAN in the perfect crystal": "not calculated"}, "0": {"r²SCAN at the core": "6 Si + 4 C at 2.15–2.54 Å, 0.0 μB", "r²SCAN in the perfect crystal": "4 Si + 6 C at 1.94–2.20 Å, 0.0 μB", "binding_eV": {"r²SCAN": 1.06, "HSE06": 1.03}}, "−2": {"r²SCAN at the core": "leaves electrons in a band", "r²SCAN in the perfect crystal": "leaves electrons in a band"}}, "charge_levels": {"about": "Transitions between the charges that count, in eV above the perfect crystal's valence edge, so with no shallow, hydrogen-like ones. HSE06 has only the charges that r²SCAN makes stable, or nearly so, in or near its gap, at the core or in the crystal. The core's are given only within the window in which the clean core stays neutral, as judged by the clean array's bands and by opening a bond to trap two carriers.", "r²SCAN": {"crystal's_gap": 1.72, "in_the_perfect_crystal": "none found", "window": [0.28, 1.72], "at_the_core": {"+2/0": 0.65}, "binding_eV_with_the_Fermi_level_at_the_window's_ends": [1.8, 1.06]}, "HSE06": {"crystal's_gap": 2.23, "in_the_perfect_crystal": "none found", "window": [0.49, 2.23], "at_the_core": {"+2/0": 1.04}, "binding_eV_with_the_Fermi_level_at_the_window's_ends": [2.13, 1.03]}}, "by_place": {"about": "r²SCAN's binding at each unlike place that it relaxed, with the charge 0 there and in the perfect crystal.", "columns": ["x from the core's middle (Å)", "y", "the clean site's volume (% over the crystal's)", "nearest atoms", "binding (eV)"], "rows": [[0.8, -0.6, 2.3, "6 Si + 4 C at 2.15–2.54 Å", 1.06], [-0.4, -1.2, 6.6, "5 Si + 4 C at 2.09–2.54 Å", 0.8], [-1.2, 0.8, 7.0, "4 Si + 6 C at 1.99–2.44 Å", 0.55]]}, "structures_in_r²SCAN": {"about": "Of the main states. Atoms are given in Å from the guest, with z along the line, and at the core y normal to {111}. The crystal's nearest neighbours are 1.89 Å apart. An interstitial's clean site is the six nearest atoms of the clean cell. A Löwdin charge depends on its basis, and suits only a comparison of the two places.", "clean_core": {"period_ang": 6.16, "in_6.16_ang_of_line": {"rings_of_3_4_5_or_7_atoms": {"5": 4, "7": 8}, "atoms_without_their_four_usual_neighbours": {"C bonded to 1 C and 3 Si": 2, "Si bonded to 3 C and 1 Si": 2}}, "shortest_and_longest_bonds_ang": {"Si–C": [1.82, 2.04], "C–C": [1.68, 1.68], "Si–Si": [2.52, 2.52]}, "least_and_greatest_bond_angle_deg": [89, 128]}, "at_the_core": {"ang_from_the_core's_middle": 1.0, "clean_site's_Voronoi_volume_percent_over_the_crystal's": 2.3, "electron's_potential_energy_at_the_clean_site_over_the_far_atoms'_eV": -0.45, "nearest_atoms": "6 Si + 4 C at 2.15–2.54 Å", "host_atoms_that_moved_over_0.3_bonds": 0, "Lowdin_charge_e": 0.08, "moment_added_to_the_cell_muB": 0.0, "atoms": ["He 0.00 0.00 0.00", "Si -0.42 -1.59 1.38", "Si 1.35 0.97 -1.38", "C 0.46 -2.15 -0.22", "C 2.18 0.34 0.22", "C -0.33 0.25 -2.23", "C -0.33 0.25 2.24", "Si -1.66 1.16 -1.27", "Si -1.64 1.19 1.27", "Si -0.42 -1.60 -1.90", "Si 1.36 0.98 1.90", "Si 2.25 -1.55 -0.01", "C -2.21 -2.08 0.83", "C 1.19 2.83 -0.81"]}, "in_the_perfect_crystal": {"nearest_atoms": "4 Si + 6 C at 1.94–2.20 Å", "host_atoms_that_moved_over_0.3_bonds": 0, "Lowdin_charge_e": 0.14, "moment_added_to_the_cell_muB": 0.0, "relaxation_volume_from_the_cell's_pressure_ang3": 3.9, "atoms": ["He 0.00 0.00 0.00", "Si 0.92 -0.65 1.59", "Si -1.83 -0.65 0.00", "Si 0.92 -0.65 -1.59", "Si 0.00 1.94 0.00", "C 0.90 1.27 1.55", "C -0.90 -1.27 1.55", "C -0.90 -1.27 -1.55", "C -1.79 1.27 0.00", "C 0.90 1.27 -1.55", "C 1.79 -1.27 0.00"]}}, "run_times": ["r²SCAN relaxation of the host alone in the dipole's cell, with a search for lower electronic states, in our DFT code (576 atoms): 334 s on 16 vCPUs (AMD EPYC).", "a search of a defect's sites and shapes, with the learned potential PET-MAD, 2 runs (576 atoms): 343 to 737 s each on 16 vCPUs (AMD EPYC, Intel Xeon).", "r²SCAN relaxation of the defect in the dipole's cell, with a search for lower electronic states, in our DFT code, 13 runs (577 atoms): 18 to 47 s each on one H100.", "relaxations with a learned potential, and not DFT, 7 runs (577 atoms): 6 to 34 s each on one shared H100.", "r²SCAN relaxation of the host after the guest has left, in the dipole's cell, with a search for lower electronic states, in our DFT code (576 atoms): 20 s on one H100.", "HSE06 single point of the defect in the dipole's cell, with a search for lower electronic states, in our DFT code, 2 runs (577 atoms): 29 to 30 s each on one H100.", "HSE06 single point of the host alone in the dipole's cell, with a search for lower electronic states, in our DFT code (576 atoms): 31 s on one H100.", "r²SCAN relaxation of carriers that the clean core traps, in the dipole's cell, with a search for lower electronic states, in our DFT code, 4 runs (576 atoms): 308 to 1,838 s each on 16 vCPUs (AMD EPYC).", "HSE06 single point of carriers that the clean core traps, in the dipole's cell, with a search for lower electronic states, in our DFT code (576 atoms): 28 s on one H200.", "HSE06 single point of carriers that the clean core traps, in the dipole's cell, with a search for lower electronic states, in our DFT code (576 atoms): 31 s on one H100.", "dielectric-dependent r²SCAN hybrid single point of the defect in the dipole's cell, with a search for lower electronic states, in our DFT code (577 atoms): 40 s on one H100.", "dielectric-dependent r²SCAN hybrid single point of the host alone in the dipole's cell, with a search for lower electronic states, in our DFT code (576 atoms): 40 s on one H200.", "r²SCAN relaxation of the host alone in the perfect supercell, with a search for lower electronic states, in our DFT code (576 atoms): 245 s on 16 vCPUs (AMD EPYC).", "r²SCAN relaxation of the defect in the perfect supercell, with a search for lower electronic states, in our DFT code, 4 runs (577 atoms): 17 to 24 s each on one H100.", "HSE06 single point of the defect in the perfect supercell, with a search for lower electronic states, in our DFT code (577 atoms): 29 s on one H100.", "HSE06 single point of the host alone in the perfect supercell, with a search for lower electronic states, in our DFT code (576 atoms): 29 s on one H200.", "dielectric-dependent r²SCAN hybrid single point of the defect in the perfect supercell, with a search for lower electronic states, in our DFT code (577 atoms): 39 s on one H100.", "dielectric-dependent r²SCAN hybrid single point of the host alone in the perfect supercell, with a search for lower electronic states, in our DFT code (576 atoms): 36 s on one H200."]}